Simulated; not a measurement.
{"formula": "Mg2Au3Al", "space_group": "Cmmm", "property": "surface energy and work function", "of": {"face": "(1 1 0)", "terminations": ["Au, with Mg at 0.75 Å, Au at 1.50 Å and Al at 2.16 Å beneath it as cut", "Mg, with Au at 0.75 Å and Al at 1.42 Å beneath it as cut"]}, "method": {"name": "r²SCAN on a slab", "program": "dft", "known_error": "In our r²SCAN tests, work functions were 0.2 eV too low on average and up to 0.7 (37 faces of 16 crystals), and five elements' mean surface energies within 21% of measurement; compounds' are untested."}, "notes": ["The surface stress is rough: in our test on one face of a metal, it went from 0.8 to 1.9 N/m with the mesh and the thickness.", "The cut breaks 25.4 Mg–Au (2.81 to 2.88 Å), 8.5 Au–Al (2.79 Å), 8.5 Au–Au (3.12 Å) and 4.2 Mg–Mg (3.13 Å) bonds per nm², for the two new faces together.", "The slab's two sides differ, so its energy and stress are their means, and any pair of numbers is in the order of the terminations.", "The slab is bare and stoichiometric. A learned potential (PET-OMat) chose its cut and starting positions, from which r²SCAN relaxed it, with its middle held. A reconstruction may have been missed, and no other thickness was tried.", "The values leave out spin–orbit coupling."], "structure": {"cell": {"a": 4.556, "b": 13.851, "c": 3.234}, "sites": [["Mg", "4i", 0, 0.3277, 0], ["Au", "2c", 0.5, 0, 0.5], ["Au", "4j", 0, 0.1536, 0.5], ["Al", "2a", 0, 0, 0]], "relaxed_in": "r²SCAN", "starting_structure": "a calculated one from the Alexandria database", "slab": {"atoms": 24, "thickness_A": 17.3, "surface_cell": {"a": 3.23, "b": 7.29, "gamma": 90.0}}}, "values": {"mean_surface_energy_J_per_m2": 1.05, "work_function_eV": [4.38, 3.64], "mean_tensile_surface_stress_averaged_over_directions_N_per_m": 1.8, "outer_atoms_move_out_from_slab_middle_A": [{"Au": -0.32}, {"Mg": -0.02}]}, "ground_state": {"method": "r²SCAN", "program": "dft", "energy_above_hull_meV_per_atom": 26, "magnetic_order": "none"}, "notes_on_the_results": {"notes": ["Another cut of this face gives 1.04 J/m²."]}, "run_times": {"this_property": ["The learned potential PET-OMat, first guess at the structure, which DFT may not use (6 atoms): 7 s on 4 vCPUs (AMD EPYC).", "The learned potential PET-OMat, screening and relaxations of candidate slabs, 3 runs (at most 112 atoms): from 41 s (1 face) to 3.1 min (13 faces) on 16 vCPUs, summing to 4.5 min.", "r²SCAN relaxation in a fixed cell, 6 runs (cell with vacuum, 4 steps): from 23 s (12 atoms, 96 k-points) to 2.4 min (60 atoms, 24 k-points) on 16 vCPUs, summing to 7.3 min.", "r²SCAN single point (12 atoms, 204 k-points, cell with vacuum): 57 s on 4 vCPUs (Intel Xeon).", "r²SCAN single point, 10 runs: from 8 s (6 atoms, 2,040 k-points) to 2.7 min (60 atoms, 54 k-points, cell with vacuum) on 16 vCPUs, summing to 9.6 min.", "Together these used 5.8 vCPU-hours.", "These runs were for 6 cuts of its faces together."]}}